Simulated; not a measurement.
{"step": "Ni(CH3N(CH3)CH2C(CH3)O)(dmap)* → Ni(dmap)* + CH3N(CH3)CH2C(CH3)O*", "abbreviations": {"dmap": "1-dimethylamino-2-propoxide, C5H12NO"}, "face": "δ-Ni₂Si(100)", "about": "Part of a network of reactions for the thermal atomic layer deposition of Ni2Si on itself. The slab was cut from the crystal at rev-vdW-DF2's lattice (a = 5.016, b = 3.715, c = 7.040 Å), and is 6.9 Å thick, with its lowest 44% of atoms held and Ni outermost. In rev-vdW-DF2 it had the lowest surface energy, by only 1 to 3%, of 57 endings of 9 low-index faces that aren't polar, each in its smallest cell, at chemical potentials midway between those of the film's equilibria with its two neighbouring solids. In rev-vdW-DF2's tests of this slab with Cl, CO and an adatom, a finer k-mesh than the energies' moved an energy of adsorption by up to 0.007 eV (0.5%), a wider cell (where the site was the same) by 0.009 eV (0.7%), and more held layers by 0.07 eV (5.0%), where the percentages are of those energies' mean size. The film is taken to be this form of the crystal, though it may grow in another, or be amorphous.", "method": "Plane-wave PAW DFT in our DFT code. rev-vdW-DF2 made the structures and vibrations, from starts that learned potentials proposed, and r²SCAN+rVV10, optB88-vdW and RPBE are single points on those structures. optB88-vdW is close kin to rev-vdW-DF2, so their agreement shows little, and RPBE has no dispersion, so it binds large fragments too weakly. A star marks what is adsorbed. Each fragment is alone in its cell on a clean face, where a film that grows is crowded and rough. Energies are electronic, with no zero-point energy unless they say so. The slab is Ni72Si36, with its lowest 48 atoms held, in a cell of 1.57 nm² by 25 Å, with a dipole correction. Its k-mesh is 2×2 shifted for structures and 2×2 shifted for energies, which are extrapolated from a Gaussian smearing of 0.2 eV. Each energy had a search for lower electronic states. rev-vdW-DF2's also tested for a magnet, and the other methods have spin only where it found one. Wavenumbers are with the slab held still, so by the reduced mass the stretch of a bond to one of its atoms is too low, by up to about half where that atom is much the lighter. Reactants and products are each at their lowest found, and apart, from runs that aren't among those timed here. Atoms count as bonded within 1.22 times the sum of their covalent radii plus 0.1 Å, and hollows of different stacking aren't told apart.", "search": "The learned potential PET-MAD began 32 scans, and refined the lowest, which it also tried at 24 other places. Another learned potential climbed from 32 copies of the lowest tops. A second search began from a low pose of Ni(CH3N(CH3)CH2C(CH3)O)(dmap)* that DFT had relaxed. DFT tried 4 of the lowest paths, and a lower one may exist. Moves between sites and conformers are taken to be faster than the step. One calculator jumped between all these structures, which is the likely cause of any warning on its trajectory's energy.", "known_errors": ["Against 15 barriers of small molecules on Ru, Rh, Ir and NiAl, derived from measurements (three are those of functionals that match molecular beams, one of them RPBE), the mean absolute error was 0.41 eV (46% of the mean size) in rev-vdW-DF2, 0.50 (55%) in r²SCAN+rVV10, 0.35 (39%) in optB88-vdW and 0.16 (18%) in RPBE. On average rev-vdW-DF2 put the 7 from the gas 0.56 eV (77%) too low, the 5 splittings on the surface 0.29 eV (31%) too low and the 3 recombinations 0.28 eV (22%) too high. In rev-vdW-DF2, 29 differences between them of over 0.2 eV (0.87 on average) were 58% off, and 86% had the right sign. So rev-vdW-DF2 missed our pass mark (0.2 eV and 25%, with differences under 50% off and 85% right in sign). RPBE met it. Trends between faces are barely tested. No measured case had a halogen, a precursor or a large ligand, or was on Mo or a silicide.", "In all 26 whole reactions that were checked against tabulated enthalpies (of metal halides, carbonyls and RuO₄), all four methods put the way from the gaseous precursor to the film too far uphill, by a mean 1.6 to 1.9 eV a molecule (47% to 57% of the mean size). Their spread doesn't show this error, and how it's shared among the steps is unknown.", "A random 162 steps were searched again on PET-MAD alone, about three times as hard and from another seed. In rev-vdW-DF2 its top was over 0.1 eV lower (about 14% of a typical barrier) in 24, and that much higher in 11. Only 10 of the lower ones were converged saddles that lead to the products, and those were at most 0.5 eV lower.", "As a test of the program alone, VASP made r²SCAN+rVV10 single points on the same structures for 1099 steps of smaller fragments without spin. Its barriers differed from our DFT code's by a mean 0.004 eV (0.6% of their mean size), and by at most 0.03."], "outcome": "The top is a saddle that was converged on DFT's forces, with a negative curvature along its mode. DFT relaxations from its two sides gave the structures before and after it. Those could stop at 0.05 eV/Å, so either may be a shelf and no true minimum.", "top_above_the_reactants_eV": {"rev-vdW-DF2": 0.44, "r²SCAN+rVV10": 0.57, "optB88-vdW": 0.4, "RPBE": 0.17, "range": "0.40 eV, 101% of their mean size (0.17 eV without RPBE)"}, "reaction_energy_eV": {"rev-vdW-DF2": -0.66, "r²SCAN+rVV10": -0.56, "optB88-vdW": -0.72, "RPBE": -1.2, "range": "0.64 eV, 82% of their mean size (0.16 eV without RPBE)", "signs": "agree"}, "rates": {"about": "By transition-state theory, at kT/h over the highest in free energy of the top and the two sides, with no tunnelling, diffusion or count of equivalent paths. Where two fragments meet, a constant is per site, and is to be multiplied by both coverages. The adsorbate's atoms vibrate harmonically on a rigid slab, with imaginary modes and those under 50 cm⁻¹ raised to that, which understates the entropy of what is loosely bound.", "°C": [200, 300, 400], "forward": {"rev-vdW-DF2_zero_point_change_to_the_top_eV": -0.06, "rev-vdW-DF2_prefactor_over_the_top_at_300_°C_per_s": "2.6e+13", "log10_rate_constant_per_s": {"rev-vdW-DF2": [9.3, 10.1, 10.6], "r²SCAN+rVV10": [7.9, 8.9, 9.6], "optB88-vdW": [9.7, 10.4, 10.9], "RPBE": [12.2, 12.4, 12.6], "range": [4.3, 3.5, 3.0], "range_without_RPBE": [1.8, 1.5, 1.3]}}, "backward": {"rev-vdW-DF2_zero_point_change_to_the_top_eV": -0.08, "rev-vdW-DF2_prefactor_over_the_top_at_300_°C_per_s": "2.4e+13", "log10_rate_constant_per_s": {"rev-vdW-DF2": [2.5, 4.4, 5.8], "r²SCAN+rVV10": [2.0, 4.1, 5.5], "optB88-vdW": [2.3, 4.3, 5.7], "RPBE": [-0.5, 2.0, 3.7], "range": [3.0, 2.4, 2.1], "range_without_RPBE": [0.5, 0.3, 0.3]}}}, "in_rev-vdW-DF2": {"apart": {"Ni(CH3N(CH3)CH2C(CH3)O)(dmap)*": "Ni to 3 Ni and 3 Si; O to 1 Si; N to 1 Ni; C to 1 Ni; O to 1 Ni", "Ni(dmap)*": "Ni to 3 Ni and 3 Si; O to 1 Ni and 1 Si", "CH3N(CH3)CH2C(CH3)O*": "C to 1 Ni; O to 1 Ni; N to 1 Ni"}, "along_the_path": {"before": {"eV_against_the_top_on_the_structures_mesh": -0.43, "parting_Ni1–N30_Å": 2.08, "bonded": "Ni to 3 Ni and 3 Si; O to 1 Si; N to 1 Ni; C to 1 Ni; O to 1 Ni"}, "top": {"eV_against_the_top_on_the_structures_mesh": 0.0, "parting_Ni1–N30_Å": 3.03, "bonded": "Ni to 4 Ni and 3 Si; O to 1 Si; N to 1 Ni; C to 1 Ni; O to 1 Ni"}, "after": {"eV_against_the_top_on_the_structures_mesh": -0.3, "parting_Ni1–N30_Å": 3.26, "bonded": "Ni to 4 Ni and 3 Si; O to 1 Si; N to 1 Ni (×2); C to 1 Ni; O to 1 Ni"}}, "at_the_top": {"bonds_to_the_slab_Å": {"Ni1–Si(s)": [2.32, 2.45, 2.68], "Ni1–Ni(s)": [2.4, 2.44, 2.56, 2.76], "O8–Si(s)": [1.76], "N12–Ni(s)": [2.06], "C25–Ni(s)": [2.12], "O26–Ni(s)": [1.93]}, "own_bonds_Å": {"C2–C6": 1.52, "Ni1–O8": 2.07, "C6–O8": 1.44, "C6–C9": 1.53, "C9–N12": 1.49, "N12–C13": 1.48, "N12–C17": 1.49, "C21–C25": 1.52, "C25–O26": 1.29, "C25–C27": 1.53, "C27–N30": 1.46, "N30–C31": 1.47, "N30–C35": 1.46}, "bader_charge_e": -0.89, "bader_charges_e": {"Ni1": 0.12, "C2": 0.02, "C6": 0.5, "O8": -1.3, "C9": 0.29, "N12": -0.92, "C13": 0.29, "C17": 0.29, "C21": 0.0, "C25": 0.69, "O26": -1.07, "C27": 0.32, "N30": -0.94, "C31": 0.31, "C35": 0.32}, "work_function_eV": {"clean": 4.96, "with_it": 3.72}, "d_band_centre_of_the_bonded_atoms_when_clean_eV": -1.59, "largest_move_of_a_slab_atom_Å": 0.28, "wavenumbers_cm-1": "21i 54 59 63 67 75 84 92 116 131 152 163 168 184 187 207 217 221 228 230 248 258 286 291 310 329 337 345 354 368 383 403 444 445 459 486 497 554 562 797 819 845 848 886 902 917 930 983 991 1000 1016 1031 1036 1073 1080 1086 1116 1124 1131 1159 1165 1170 1218 1244 1261 1266 1294 1325 1332 1335 1353 1364 1377 1380 1384 1387 1399 1406 1411 1418 1421 1426 1428 1429 1430 1437 1439 1441 1444 1450 1456 2739 2819 2835 2839 2864 2882 2887 2915 2922 2929 2932 2941 2969 2975 2990 2998 3004 3011 3020 3031 3034 3035 3046", "structure_Å": "Ni1 0.00 0.00 0.41; C2 -3.02 1.75 2.82; H3 -3.21 0.67 2.78; H4 -3.66 2.23 2.06; H5 -3.31 2.12 3.81; C6 -1.55 2.03 2.54; H7 -0.93 1.51 3.29; O8 -1.18 1.46 1.27; C9 -1.27 3.53 2.62; H10 -2.01 4.09 2.03; H11 -1.39 3.82 3.68; N12 0.07 3.97 2.15; C13 1.14 3.13 2.75; H14 1.04 3.11 3.85; H15 1.09 2.11 2.34; H16 2.12 3.56 2.48; C17 0.27 5.37 2.61; H18 0.27 5.40 3.71; H19 -0.54 6.00 2.22; H20 1.23 5.75 2.22; C21 0.63 -5.80 2.48; H22 1.63 -6.08 2.11; H23 0.63 -5.92 3.58; H24 -0.11 -6.49 2.05; C25 0.30 -4.36 2.14; O26 -0.94 -4.01 2.04; C27 1.38 -3.39 2.57; H28 1.56 -3.61 3.66; H29 2.32 -3.66 2.06; N30 1.16 -1.96 2.40; C31 0.07 -1.47 3.26; H32 -0.02 -0.38 3.13; H33 0.28 -1.68 4.33; H34 -0.87 -1.94 2.97; C35 2.40 -1.25 2.70; H36 2.75 -1.43 3.74; H37 3.19 -1.57 2.00; H38 2.25 -0.17 2.56; Ni(s) -0.13 -0.12 -1.99; Ni(s) 1.07 1.95 -1.23; Si(s) -1.36 -2.08 -0.60; Si(s) 2.09 -0.04 -0.61; Si(s) -1.11 2.03 -0.40; Ni(s) 0.89 -2.01 -0.66; Ni(s) -2.27 -0.04 -0.78; Ni(s) 0.17 3.95 0.09; Ni(s) -0.47 -4.17 0.17"}}, "notes": ["Whatever has over nine atoms other than H is in a wider cell than the rest. Each energy is taken against its own cell's clean slab."], "run_times": ["a search for a fragment's poses with the learned potential PET-MAD (146 atoms): 2,127 s on 16 vCPUs (Intel Xeon).", "a search for a step's saddles with the learned potential PET-MAD, 2 runs (146 atoms): 2,392 to 2,877 s each on 16 vCPUs (AMD EPYC, Intel Xeon).", "rev-vdW-DF2 search for a saddle and its ends in our DFT code, with the learned potential PET-MAD choosing the steps, 2 runs (146 atoms): 1,471 to 8,827 s each on 16 vCPUs (AMD EPYC, Intel Xeon).", "rev-vdW-DF2 relaxation of a slab in our DFT code (108 atoms): 70 s on 16 vCPUs (AMD EPYC).", "rev-vdW-DF2 single point on a slab in our DFT code, with a search for lower electronic states, 3 runs (108 to 146 atoms): 65 to 739 s each on 16 vCPUs (AMD EPYC).", "r²SCAN+rVV10 single point on a slab in our DFT code, with a search for lower electronic states, 2 runs (108 to 146 atoms): 269 to 272 s each on 16 vCPUs (AMD EPYC).", "optB88-vdW single point on a slab in our DFT code, with a search for lower electronic states, 2 runs (108 to 146 atoms): 76 to 242 s each on 16 vCPUs (AMD EPYC, Intel Xeon).", "RPBE single point on a slab in our DFT code, with a search for lower electronic states, 2 runs (108 to 146 atoms): 70 to 103 s each on 16 vCPUs (AMD EPYC, Intel Xeon).", "searches for saddles and their ends with a learned potential, and not DFT (146 atoms): 24 s on one shared H100.", "rev-vdW-DF2 force constants of an adsorbate by finite differences in our DFT code, 7 runs (146 atoms): 1,158 to 2,940 s each on 16 vCPUs (AMD EPYC, Intel Xeon)."]}